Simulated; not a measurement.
{"formula": "Cu3TaNbO8", "space_group": "P1", "property": "effective masses", "method": {"name": "r²SCAN without spin–orbit coupling or phonons, as the bare bands' conductivity masses, averaged over each edge's carriers at 300 K", "program": "The DFT code and BoltzTraP2 26.3.1"}, "notes": ["A carrier's mass is the harmonic mean over directions.", "The distance to the next band is the least at one k-point, among the states within 0.1 eV of the edge.", "The moments are held in their order, which a real crystal may have lost at 300 K. Another order, even of nearly the same energy, can halve or double a heavy mass.", "The remaining notes are on the crystal's structure and ground state.", "r²SCAN can choose the wrong magnetic order, or give one to a crystal that really has none."], "caution": "Some of these results are doubtful; see the notes after them.", "structure": {"cell": {"a": 5.191, "b": 5.453, "c": 6.028, "alpha": 73.53, "beta": 82.71, "gamma": 66.31}, "sites": [["Cu", "1a", 0, 0, 0], ["Cu", "1a", 0.0777, 0.8587, 0.5204], ["Cu", "1a", 0.5384, 0.9296, 0.7612], ["Ta", "1a", 0.3161, 0.3922, 0.1093], ["Nb", "1a", 0.7601, 0.4669, 0.415], ["O", "1a", 0.1759, 0.1898, 0.3913], ["O", "1a", 0.2743, 0.1857, 0.928], ["O", "1a", 0.3005, 0.7264, 0.8616], ["O", "1a", 0.3675, 0.6135, 0.3585], ["O", "1a", 0.7095, 0.2406, 0.1615], ["O", "1a", 0.7781, 0.1307, 0.6601], ["O", "1a", 0.8032, 0.6736, 0.5934], ["O", "1a", 0.9031, 0.6653, 0.1315]], "relaxed_in": "r²SCAN", "starting_structure": "a calculated one from the Materials Project"}, "values": {"electron_mass_mₑ": 3.2, "electron_masses_by_direction_mₑ": {"at 24° from the normal to the bc plane": 1.7, "at 27° from the normal to the ac plane": 3.2, "at 12° from [101]": 37}, "electron_density_of_states_mass_mₑ": 4.8, "effective_density_of_conduction_states_at_300_K_per_cm3": 2.6e+20, "distance_to_the_next_conduction_band_of_its_spin_eV": 0.19, "hole_mass_mₑ": 6.1, "hole_masses_by_direction_mₑ": {"at 4° from [1−1−1]": 3.7, "at 22° from [11−1]": 8.0, "at 23° from [1−11]": 10}, "hole_density_of_states_mass_mₑ": 9.2, "effective_density_of_valence_states_at_300_K_per_cm3": 7e+20, "distance_to_the_next_valence_band_of_its_spin_eV": 0.08}, "ground_state": {"method": "r²SCAN", "program": "dft", "energy_above_hull_meV_per_atom": 35, "magnetic_order": "antiferromagnetic"}, "notes_on_the_results": {"notes": ["The gap of these bands, 1.10 eV, is well under HSE06's, 3.29, but HSE06 can overstate the gaps of such compounds, so either may be the nearer.", "The magnetic cell is twice as large as the crystal's primitive cell. That folds the bands, so the next band can be the same one, brought from another wavevector.", "The remaining notes are on the crystal's structure and ground state.", "Without a U, the gap in r²SCAN of a compound with moments on an open d shell can be several times too narrow."], "on_the_method": {"known_error": "We have no test on magnets or on bands as narrow as its electrons' and holes', whose masses depend strongly on the functional, and whose real carriers often hop as small polarons."}}, "run_times": {"this_property": ["r²SCAN single point with band energies, 4 runs (26 atoms, 168 k-points, spin-polarised): from 85 s (bands at 99 k-points) to 3.6 min (bands at 320 k-points) on 16 vCPUs (AMD EPYC), summing to 11 min.", "BoltzTraP2, band interpolation and Boltzmann transport (26 atoms, 16 bands, 347 irreducible k-points): 5 s on 4 vCPUs (AMD EPYC).", "Together these used 2.9 vCPU-hours."]}}